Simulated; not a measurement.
{"material": "amorphous SiO₂/largely crystalline HfO₂ with an oxide layer of 50% Nd and 50% Sc, at 3.6×10¹⁴ cations/cm²", "family": "thinner and thicker dipole layers between amorphous silica and largely crystalline hafnia", "design": {"dopant": "Sc", "codopant": "Nd", "share": 50, "cations": 4}, "added_cations_1e14_per_cm2": {"Nd": 1.81, "Sc": 1.81}, "method": "Learned potentials made this structure. NEP89 quenched the two films, and PET-MAD relaxed them, and then, with every mass set to 25 u, melted the middle of the stack at 5000 K, held it at 3200 K for 4.5 ps, cooled it to 1400 K in 9 ps and then to 100 K, and relaxed it. r²SCAN in our DFT code at 500 eV (PAW, Γ point, dipole correction) then relaxed it for up to 12 steps, towards 0.12 eV/Å. Atoms tagged 0 stayed where the potentials put them, and those tagged 2 moved as one body. The undoped stacks' and crystalline oxides' values were calculated beforehand in our DFT code, with the same PAW files. A threshold shift is the vacuum step of a blank, which is the same stack with a layer of HfO₂, less this stack's. The learned potential is poor for open 4f shells, so it melted La in place of Nd, and only the DFT relaxation tells the two apart. There Nd is trivalent, with its 4f electrons held in the core, so their levels are left out of the gap. The blank's layer has as many cations as this one. What HSE06 adds to the blank is taken from a blank with eight. No cell was tested for whether bonds still join the silica to the hafnia.", "check_against_measurements": "At this dose the method failed its check. With La, Al and Y, mean shifts from the blank were 0.165 V off, where predicting no shift gives 0.166, though the three came out in the measured order. From the stack with no layer, which wasn't the check's zero, they were 0.05 V off. The measured values were interpolated or scaled from other doses, and the other elements and quantities are unchecked at this one. No measured shift was compared for Nd. Measured with Sc alone, in other stacks: −0.05 V for a whole film of its oxide, with fixed charge taken out (Adachi et al., ECS Transactions 11(4), 157, 2007).", "limits": "There is no silicon channel, gate metal or fixed charge, and the layer was put at the interface by hand. The potentials have no explicit long-range electrostatics. PET-MAD's energies favour large dipoles more than r²SCAN's do, so it probably exaggerates differences between layers. The slab's free faces can set its gap. The melt's height is fixed by an assumed volume for each oxide, which the added thickness mostly repeats.", "note": "This is one small glass. Its step scatters from glass to glass by 0.6 to 1.2 V, depending on the layer, so only the mean of many is a prediction. A state's shares are as our DFT code divides it among the atoms, and another division would give other shares.", "caution": "Some of these results are doubtful; see the notes after them.", "zero_of_the_shifts": "The blank only adds HfO₂ to HfO₂, which should shift nothing, yet its vacuum step lies 0.21 ± 0.05 V from that of the stack with no layer, for an unknown cause. So the zero of these shifts is unsure by about that much, and those from the blank were mostly more negative than the measured ones.", "threshold_shift_of_all_cells_V": {"mean": -0.239, "standard_error": 0.07, "cells": 127, "mean_from_the_stack_with_no_layer": -0.028}, "r2SCAN": {"vacuum_step_hafnia_less_silica_eV": -0.507, "slab_gap_eV": 4.163, "highest_filled_state_shares": {"Si": 0.0, "O": 0.95, "Hf": 0.05, "Sc": 0.0, "Nd": 0.0}, "lowest_empty_state_shares": {"Si": 0.01, "O": 0.37, "Hf": 0.52, "Sc": 0.09, "Nd": 0.01}, "threshold_shift_V": -1.051, "largest_force_left_eV_per_angstrom": 0.071, "dopants": {"Nd": {"effective_coordination_number": 5.67, "oxygen_bond_angstrom": 2.39, "share_of_its_oxygens_on_Si": 0.62, "share_of_its_oxygens_on_Hf": 0.85}, "Sc": {"effective_coordination_number": 4.29, "oxygen_bond_angstrom": 1.988, "share_of_its_oxygens_on_Si": 0.44, "share_of_its_oxygens_on_Hf": 0.89}}, "Si_O_Si_bridges": 41, "oxygens_on_one_Si": 14, "O_O_bonds": 0}, "structure_from_the_learned_potentials": {"cell_angstrom": [10.5, 10.5, 28.0], "elements": "Si O Si O Si O Si Si O O O Si O Si O O O Si O O O O Si O Si O O O O Si O O O O O O Si Si Si Si Si O O O O O Si O O O O O O O O O Si O O O Si Si O O O Si O Si O O Si Si O O Hf Hf O O Hf O Hf O O O O Hf Hf O Hf O Hf O O Hf O O O O O Hf O Hf O O O O Hf O O O O Hf O O Hf O O Hf Hf O O Hf O Hf Hf O Hf O O O Hf O O O Hf O O O O O O Hf Hf O Sc Nd O O O O Sc O O Nd", "tags": "0101000011111101111111011001100100101110100001111000001000010100110100101212211221211221122211122111212111112212111122111222121212212212221212221111111111", "positions_angstrom": [[3.743, 9.258, 7.435], [6.738, 0.297, 12.164], [0.996, 9.025, 6.594], [3.947, 1.609, 10.982], [5.669, 6.847, 7.601], [3.729, 0.395, 7.649], [1.188, 6.043, 6.274], [9.689, 3.949, 6.043], [6.876, 2.723, 11.195], [10.225, 6.179, 13.454], [8.092, 2.085, 13.506], [8.732, 0.765, 9.405], [1.516, 7.849, 13.418], [1.368, 4.2, 11.129], [6.398, 7.084, 9.026], [6.635, 4.441, 13.126], [2.299, 2.314, 14.73], [6.347, 4.183, 11.549], [0.131, 4.53, 10.126], [8.998, 9.69, 9.706], [4.84, 4.166, 10.958], [0.971, 3.184, 12.377], [3.985, 4.706, 6.396], [9.763, 9.203, 12.357], [1.322, 2.012, 13.461], [5.349, 4.508, 5.47], [6.988, 3.467, 7.304], [8.911, 1.367, 10.915], [0.165, 1.314, 14.349], [10.188, 5.199, 8.708], [9.614, 4.097, 7.67], [1.963, 0.793, 12.642], [8.946, 6.193, 8.993], [3.477, 3.138, 6.634], [1.812, 5.574, 11.862], [4.702, 2.614, 8.716], [5.498, 0.347, 13.221], [5.292, 6.274, 15.943], [4.032, 3.001, 10.157], [4.295, 1.884, 7.331], [7.718, 1.606, 12.002], [2.595, 9.152, 6.286], [4.532, 5.652, 7.646], [8.241, 4.316, 5.337], [0.747, 9.041, 8.204], [2.505, 3.568, 10.153], [1.376, 6.216, 13.302], [8.359, 7.596, 10.959], [0.606, 8.12, 10.426], [8.18, 1.117, 6.299], [0.695, 7.567, 5.927], [9.844, 1.242, 8.309], [0.072, 10.287, 6.105], [0.232, 5.026, 5.457], [2.214, 10.149, 10.43], [2.716, 5.594, 5.87], [6.854, 4.629, 6.152], [5.634, 1.477, 6.519], [7.288, 1.22, 8.71], [4.163, 10.099, 12.509], [9.772, 1.103, 6.657], [9.587, 8.678, 10.848], [5.046, 8.304, 7.098], [3.22, 8.6, 8.828], [7.232, 5.334, 10.838], [7.68, 6.576, 9.902], [6.85, 6.189, 6.662], [1.717, 8.913, 9.496], [0.929, 5.877, 7.885], [10.278, 2.436, 5.859], [3.069, 0.397, 11.558], [7.044, 1.832, 7.214], [9.81, 1.629, 19.131], [2.921, 3.078, 20.65], [0.859, 3.138, 18.606], [1.672, 6.57, 22.236], [5.776, 4.824, 22.66], [6.998, 1.454, 18.679], [3.222, 10.118, 18.445], [0.526, 4.82, 22.663], [1.673, 3.072, 22.236], [4.31, 1.228, 19.014], [8.171, 3.071, 20.65], [7.091, 4.112, 17.986], [9.135, 0.006, 17.114], [9.584, 8.32, 21.132], [6.923, 3.072, 22.237], [5.036, 2.753, 16.544], [8.499, 2.596, 17.936], [0.528, 8.32, 22.656], [4.335, 8.324, 21.132], [5.45, 10.074, 20.847], [1.783, 4.862, 18.152], [6.896, 8.595, 15.427], [2.176, 5.561, 14.505], [0.528, 1.322, 22.659], [8.17, 6.575, 20.65], [10.388, 2.448, 16.826], [9.241, 8.549, 18.976], [6.342, 3.112, 14.92], [2.969, 4.825, 22.608], [2.99, 6.47, 18.57], [0.198, 6.568, 20.847], [5.663, 9.901, 14.51], [9.488, 7.23, 16.47], [0.661, 9.386, 15.498], [7.826, 10.068, 18.534], [4.03, 8.345, 18.981], [0.201, 3.072, 20.846], [2.919, 10.071, 20.648], [5.205, 7.472, 14.853], [9.585, 4.82, 21.133], [7.612, 2.128, 16.116], [8.458, 9.66, 14.705], [9.922, 8.313, 14.098], [8.001, 7.32, 14.16], [8.22, 1.326, 22.608], [1.672, 10.07, 22.233], [8.412, 5.644, 17.147], [3.92, 6.418, 16.779], [1.246, 10.389, 18.054], [9.586, 1.323, 21.132], [5.777, 1.322, 22.662], [6.921, 6.573, 22.235], [5.417, 2.972, 18.452], [2.97, 8.322, 22.607], [0.027, 8.749, 17.454], [2.969, 1.324, 22.601], [3.178, 10.323, 16.387], [8.217, 4.823, 22.605], [4.335, 4.823, 21.133], [4.379, 4.688, 18.971], [8.22, 8.323, 22.608], [8.169, 10.074, 20.651], [1.353, 0.986, 16.258], [5.449, 3.073, 20.848], [2.92, 6.573, 20.65], [5.778, 8.325, 22.659], [2.296, 2.264, 17.528], [0.196, 10.071, 20.846], [1.619, 7.721, 17.944], [4.337, 1.322, 21.131], [6.923, 10.072, 22.237], [5.449, 6.574, 20.845], [8.334, 5.515, 13.669], [3.219, 8.756, 14.733], [6.677, 6.652, 16.712], [9.601, 4.403, 18.473], [8.244, 4.666, 15.458], [5.294, 1.865, 13.753], [8.894, 1.008, 15.147], [6.6, 9.247, 17.279], [5.263, 4.842, 15.252], [3.011, 4.095, 16.06]]}, "structure_after_r2SCAN": {"cell_angstrom": [10.5, 10.5, 28.0], "elements": "Si O Si O Si O Si Si O O O Si O Si O O O Si O O O O Si O Si O O O O Si O O O O O O Si Si Si Si Si O O O O O Si O O O O O O O O O Si O O O Si Si O O O Si O Si O O Si Si O O Hf Hf O O Hf O Hf O O O O Hf Hf O Hf O Hf O O Hf O O O O O Hf O Hf O O O O Hf O O O O Hf O O Hf O O Hf Hf O O Hf O Hf Hf O Hf O O O Hf O O O Hf O O O O O O Hf Hf O Sc Nd O O O O Sc O O Nd", "tags": "0101000011111101111111011001100100101110100001111000001000010100110100101212211221211221122211122111212111112212111122111222121212212212221212221111111111", "positions_angstrom": [[3.743, 9.258, 7.435], [6.6, 0.474, 11.942], [0.996, 9.025, 6.594], [3.737, 1.777, 10.967], [5.669, 6.847, 7.601], [3.729, 0.395, 7.649], [1.188, 6.043, 6.274], [9.689, 3.949, 6.043], [6.824, 2.896, 10.97], [10.078, 6.293, 13.267], [7.931, 2.28, 13.271], [8.732, 0.773, 9.384], [1.502, 7.785, 13.49], [1.365, 4.259, 11.049], [6.398, 7.084, 9.026], [6.493, 4.534, 13.057], [2.13, 2.388, 14.758], [6.269, 4.304, 11.472], [0.066, 4.515, 10.116], [9.032, 9.715, 9.668], [4.764, 4.292, 10.881], [1.049, 3.164, 12.229], [3.985, 4.706, 6.396], [9.827, 9.301, 12.289], [1.244, 2.094, 13.442], [5.349, 4.508, 5.47], [6.988, 3.467, 7.304], [8.882, 1.448, 10.848], [-0.05, 1.545, 14.234], [10.188, 5.199, 8.708], [9.614, 4.097, 7.67], [1.902, 0.773, 12.728], [8.946, 6.193, 8.993], [3.477, 3.138, 6.634], [1.748, 5.647, 11.775], [4.702, 2.614, 8.716], [5.407, 0.531, 13.044], [5.002, 6.55, 15.639], [3.965, 3.117, 10.09], [4.295, 1.884, 7.331], [7.608, 1.76, 11.797], [2.595, 9.152, 6.286], [4.532, 5.652, 7.646], [8.241, 4.316, 5.337], [0.747, 9.041, 8.204], [2.473, 3.743, 9.968], [1.236, 6.199, 13.239], [8.384, 7.671, 10.92], [0.632, 8.111, 10.41], [8.18, 1.117, 6.299], [0.695, 7.567, 5.927], [9.844, 1.242, 8.309], [0.072, 10.287, 6.105], [0.232, 5.026, 5.457], [2.13, 10.233, 10.378], [2.716, 5.594, 5.87], [6.854, 4.629, 6.152], [5.634, 1.477, 6.519], [7.288, 1.22, 8.71], [4.103, 10.202, 12.368], [9.772, 1.103, 6.657], [9.626, 8.721, 10.821], [5.046, 8.304, 7.098], [3.22, 8.6, 8.828], [7.212, 5.464, 10.881], [7.702, 6.636, 9.899], [6.85, 6.189, 6.662], [1.717, 8.93, 9.491], [0.929, 5.877, 7.885], [10.278, 2.436, 5.859], [2.939, 0.508, 11.52], [7.044, 1.832, 7.214], [9.47, 1.884, 18.859], [2.67, 3.442, 20.414], [0.735, 3.517, 18.523], [1.421, 6.934, 22.0], [5.524, 5.188, 22.424], [6.898, 1.874, 18.334], [3.076, 10.56, 18.212], [0.274, 5.185, 22.427], [1.421, 3.436, 22.0], [4.217, 1.621, 18.829], [7.919, 3.436, 20.415], [6.904, 4.513, 17.779], [9.334, 0.465, 16.711], [9.333, 8.684, 20.896], [6.671, 3.437, 22.001], [4.839, 2.995, 16.413], [8.386, 3.089, 17.593], [0.277, 8.685, 22.421], [4.083, 8.688, 20.896], [5.198, 10.438, 20.611], [1.72, 5.07, 17.957], [6.793, 8.76, 15.22], [1.792, 5.273, 14.378], [0.276, 1.687, 22.423], [7.918, 6.939, 20.414], [10.33, 3.0, 16.714], [9.114, 8.919, 18.724], [6.033, 3.286, 14.775], [2.717, 5.19, 22.372], [2.905, 6.786, 18.334], [-0.053, 6.933, 20.611], [5.65, 10.202, 14.384], [9.208, 7.597, 16.172], [0.615, 9.486, 15.313], [7.97, 10.596, 18.255], [3.769, 8.703, 18.699], [-0.051, 3.437, 20.61], [2.668, 10.436, 20.413], [4.952, 7.788, 14.597], [9.334, 5.184, 20.897], [7.487, 2.447, 15.833], [8.378, 9.761, 14.482], [9.837, 8.367, 14.034], [7.82, 7.437, 13.937], [7.968, 1.69, 22.372], [1.42, 10.435, 21.998], [8.16, 6.081, 17.094], [3.617, 6.672, 16.456], [1.086, 10.464, 17.933], [9.334, 1.687, 20.897], [5.526, 1.686, 22.426], [6.67, 6.937, 21.999], [5.328, 3.303, 18.313], [2.718, 8.687, 22.371], [-0.041, 8.895, 17.232], [2.718, 1.688, 22.366], [2.984, 10.596, 16.227], [7.965, 5.188, 22.369], [4.083, 5.188, 20.897], [4.223, 5.052, 18.744], [7.969, 8.687, 22.372], [7.918, 10.438, 20.415], [0.917, 1.223, 16.264], [5.197, 3.437, 20.612], [2.668, 6.937, 20.414], [5.526, 8.689, 22.423], [2.039, 2.319, 17.593], [-0.055, 10.436, 20.611], [1.272, 7.646, 17.767], [4.086, 1.687, 20.895], [6.672, 10.437, 22.002], [5.197, 6.939, 20.609], [8.215, 5.625, 13.609], [3.035, 9.197, 14.494], [6.378, 6.948, 16.459], [9.402, 4.85, 18.402], [8.225, 4.995, 15.498], [5.088, 2.049, 13.518], [8.623, 1.149, 14.818], [6.84, 9.647, 17.0], [5.0, 5.073, 15.038], [2.815, 4.223, 16.02]]}, "notes_on_the_results": {"known_limit": "Where our DFT code holds a lanthanide's 4f shell in the core, it uses pslibrary's PAW files with an added f projector. That projector was set by agreement with VASP, so a repeat in VASP isn't wholly independent. "}, "run_times": ["melt and quench of 2 cells with the learned potential PET-MAD, 64 runs (154 atoms): 2,997 to 4,966 s each on 4 vCPUs (AMD EPYC, Intel Xeon).", "r²SCAN relaxation in our DFT code, 128 runs (154 atoms): 98 to 805 s each on 16 vCPUs (AMD EPYC, Intel Xeon).", "HSE06 single point in our DFT code, 4 runs (154 atoms): 372 to 585 s each on 16 vCPUs (AMD EPYC)."]}